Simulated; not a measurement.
{"formula": "HfNiPd", "space_group": "Amm2", "property": "plasma frequency and Fermi velocity", "method": {"name": "r²SCAN", "program": "The DFT code and BoltzTraP2 26.3.1", "known_error": "In our tests on 28 metals, its plasma frequencies missed the measured ones by 13% in the median and were mostly too high, most of all in the magnets Fe and FeSn, at 1.7 and 2.6 times the measured."}, "notes": ["BoltzTraP2 interpolated the bands from 369 irreducible k-points. The sums over the Fermi surface are at 300 K, without spin–orbit coupling. The plasma frequency is Drude's, unscreened. All electrons are taken to have one mean free path λ, which isn't calculated. Correlations that make electrons heavier are left out."], "structure": {"cell": {"a": 4.077, "b": 3.559, "c": 12.664}, "sites": [["Hf", "2a", 0, 0, 0], ["Hf", "2b", 0.5, 0, 0.2011], ["Ni", "2a", 0, 0, 0.3479], ["Ni", "2b", 0.5, 0, 0.5313], ["Pd", "2a", 0, 0, 0.6787], ["Pd", "2b", 0.5, 0, 0.8601]], "relaxed_in": "r²SCAN", "starting_structure": "a calculated one from the Alexandria database"}, "values": {"plasma_frequency_eV": 3.59, "rms_fermi_velocity_1e5_m_per_s": 4.1, "resistivity_times_mean_free_path_1e-16_ohm_m2": 18.9, "lowest_plasma_frequency_eV": 1.99, "highest_plasma_frequency_eV": 4.34, "resistivity_times_mean_free_path_along_best_axis_1e-16_ohm_m2": 12.9, "resistivity_times_mean_free_path_along_worst_axis_1e-16_ohm_m2": 54.7}, "ground_state": {"method": "r²SCAN", "program": "dft", "energy_above_hull_meV_per_atom": 96, "magnetic_order": "none"}, "notes_on_the_results": {"notes": ["The plasma frequency is 4.34 eV along b, 3.98 along a and 1.99 along c, with a root mean square of 3.59. On their own k-mesh, these sums have 0.45 states per eV and atom at the Fermi level.", "The resistivity times λ is 12.9 × 10⁻¹⁶ Ω m² along b, 16.1 along a and 54.7 along c, with a harmonic mean of 18.9."]}, "run_times": {"this_property": ["r²SCAN single point with band energies, 2 runs (6 atoms, 480 k-points): 37 s (bands at 156 k-points) and 92 s (bands at 320 k-points) on 4 vCPUs (Intel Xeon).", "r²SCAN single point with band energies (6 atoms, 480 k-points, bands at 369 k-points): 9 s on 16 vCPUs (AMD EPYC).", "BoltzTraP2, band interpolation and Boltzmann transport, 2 runs (6 atoms, 5 bands): 7 s (369 irreducible k-points) and 8 s (156 irreducible k-points) on 4 vCPUs (AMD EPYC).", "Together these used 12 vCPU-minutes."]}}